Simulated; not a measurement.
{"formula": "La4IrSi3", "space_group": "Pmm2", "property": "Mössbauer parameters", "of": {"nucleus": "193Ir"}, "method": {"name": "r²SCAN", "program": "dft", "known_error": "These runs use the DFT code's usual PAW data, as the ground state did."}, "notes": ["The hyperfine field rests on the calculated magnetic order, leaves out its orbital and dipolar parts, which can be as large, and isn't given as a value. It has hardly been tested at this nucleus, and may be several times off.", "Spin–orbit coupling is left out, which can move the gradients at and beside Ir. In our tests it moved some heavy elements' by next to nothing, and Bi's in Bi₂Se₃ by over half.", "The gradients are those of the magnetic state, whose order, uneven filling of the orbitals or slight distortion can give a site a gradient or an asymmetry that the structure's symmetry forbids.", "The remaining notes are on the crystal's structure and ground state.", "r²SCAN can give a metal moments that are too large, or that the real one lacks, and can choose the wrong order."], "caution": "The crystal's structure or ground state is in some doubt; see the notes after the results.", "structure": {"cell": {"a": 4.038, "b": 4.484, "c": 11.328}, "sites": [["La", "1a", 0, 0, 0], ["La", "1b", 0, 0.5, 0.4957], ["La", "1c", 0.5, 0, 0.7085], ["La", "1d", 0.5, 0.5, 0.2198], ["Ir", "1a", 0, 0, 0.2834], ["Si", "1b", 0, 0.5, 0.7886], ["Si", "1c", 0.5, 0, 0.4109], ["Si", "1d", 0.5, 0.5, 0.9172]], "relaxed_in": "r²SCAN", "starting_structure": "a calculated one from the Alexandria database"}, "values": {"sites": {"Ir": {"isomer_shift_mm_per_s": 1.58, "quadrupole_splitting_mm_per_s": 3.19, "Vzz_1e21_V_per_m2": 20.7, "asymmetry": 0.04, "Vzz_axis": "along b", "contact_hyperfine_field_T": null}}}, "ground_state": {"method": "r²SCAN", "program": "dft", "energy_above_hull_meV_per_atom": 72, "magnetic_order": "ferromagnetic", "kind_of_order_is_decided_in_this_method": false}, "notes_on_the_results": {"notes": ["The parameters are for atoms at rest. Velocities are for the γ ray of 73 keV. The splitting has the sign of eQVzz, for the ground level's tabulated quadrupole moment Q of +751 mb (Stone, IAEA, INDC(NDS)-0833, 2021).", "At Ir the calculation gives a contact hyperfine field of −0.5 T, counted as positive along the crystal's net spin moment.", "By Löwdin's projections in the DFT code, Ir's d orbitals hold 8.07 electrons, and dxy + dx²−y² − (dxz + dyz)/2 − dz² is −0.14, with z along the axis of Vzz. These counts move charge from anions to cations, so they compare only between sites with like neighbours, and to about 0.03 electron. A positive imbalance makes Vzz more positive, but uneven p orbitals, which aren't counted, often outweigh it.", "The isomer shift is against Ir metal, from the density at the nucleus by a straight line that is fitted to the measured shifts of 7 sites. So few sites make the known error itself unsure, and five of them are complex ions, which we calculated in salts of our own choice.", "The remaining notes are on the crystal's structure and ground state.", "The magnetic order is undecided, since the lowest states are too close to rank with confidence."]}, "run_times": {"this_property": ["r²SCAN single point with electric field gradients (8 atoms, 1,820 k-points, spin-polarised): 5.0 min on 16 vCPUs (Intel Xeon).", "r²SCAN single point with electric field gradients on a coarser k-mesh as a check (8 atoms, 880 k-points, spin-polarised): 5.2 min on 4 vCPUs (Intel Xeon).", "r²SCAN single point (8 atoms, 504 k-points, spin-polarised): 56 s on 16 vCPUs (AMD EPYC).", "Together these used 1.9 vCPU-hours."]}}